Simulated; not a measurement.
{"formula": "Zn0.75Mg0.25GeP2", "space_group": "I-42d", "property": "random alloy", "of": {"alloy": "Zn1-xMgxGeP2", "x": 0.25}, "method": {"name": "r²SCAN on a special quasirandom cell of 128 atoms, at 0 K and without the entropy of mixing; the gap is HSE06's without spin–orbit coupling, self-consistent on one k-point, plus what a dense mesh adds in the end members, and with degenerate band edges averaged", "program": "The DFT code, and icet 4.0 for the arrangement", "known_error": "In our tests on 14 alloys of tetrahedral semiconductors, the gap (with spin–orbit coupling, where that was calculated) was on average 0.2 eV narrower than the measured one (mostly at low temperature); outside the nitrides the bowing was on average 0.1 eV off, and usually too small; and six alloys' interaction parameters lay on average 0.03 eV from those fitted to phase diagrams, usually above."}, "notes": ["The distances are means over each shared site's 4 nearest atoms.", "The formation energy is relative to hcp Zn, hcp Mg, diamond Ge and black P (measured enthalpies usually start from red P or else from white P, which lies higher).", "Coordinates of k are in the reciprocal axes of the conventional cell."], "values": {"band_gap_eV": 1.97, "band_gap_with_spin_orbit_eV": 1.96, "gap_type": "indirect", "valence_top_at": "Γ", "conduction_bottom_at": "near k = (0.14, 0, 1)", "least_direct_gap_eV": 2.07, "gaps_to_the_conduction_edge_at_other_points_eV": {"zone-boundary point k = (0.5, 0.5, 0)": 2.11}, "bowing_at_this_x_eV": -0.03, "end_members_gaps_in_this_structure_eV": {"ZnGeP2": 1.89, "MgGeP2": 2.11}, "mixing_energy_meV_per_atom": 8.6, "interaction_parameter_eV_per_shared_site": 0.184, "formation_energy_eV_per_atom": -0.309, "density_g_per_cm3": 3.85, "volume_Å3_per_atom": 20.43, "volume_above_vegards_law_percent": 0.0, "mean_nearest_neighbour_distances_Å": {"Zn–P": 2.38, "Mg–P": 2.49}}, "structure": {"cell": {"a": 5.515, "c": 10.749}, "sites": [[{"Zn": 0.75, "Mg": 0.25}, "4a", 0, 0, 0], ["Ge", "4b", 0, 0, 0.5], ["P", "8d", 0.2607, 0.25, 0.125]], "relaxed_in": "r²SCAN", "starting_structure": "one between the relaxed ZnGeP2 and MgGeP2, both begun in the structure of ZnGeP2, which is a measured one from the Crystallography Open Database"}, "ground_state": {"method": "r²SCAN", "program": "dft", "energy_above_hull_meV_per_atom": 9}, "notes_on_the_results": {"notes": ["The bowing is of the gap from Γ to near k = (0.14, 0, 1), which is 1.89 eV in ZnGeP2 and 2.20 in MgGeP2.", "The structure is the supercell's average, in ZnGeP2's symmetry, and the atoms lie up to 0.13 Å from its sites. A learned potential took the relaxation's first steps, and DFT finished it."]}, "run_times": {"this_property": ["r²SCAN single point, 2 runs (8 atoms): 4 s (75 k-points, spin-polarised) and 7 s (245 k-points) on 4 vCPUs.", "r²SCAN relaxation (8 atoms, 75 k-points, 4 steps): 6 s on 4 vCPUs (AMD EPYC 9R45).", "r²SCAN single point with band energies, 2 runs (8 atoms, 75 k-points): 4 s (bands at 16 k-points) and 11 s (bands at 62 k-points) on 4 vCPUs (AMD EPYC).", "The learned potential PET-MAD, first guess at the structure, which DFT may not use (8 atoms): 10 s on 4 vCPUs (AMD EPYC).", "r²SCAN single point, 5 runs (8 atoms): from 5 s to 12 s (both of those: 128 k-points) on 4 vCPUs (AMD EPYC), summing to 35 s.", "r²SCAN relaxation, 2 runs (8 atoms, 5 steps): 5 s (32 k-points) and 6 s (75 k-points) on 4 vCPUs (AMD EPYC).", "r²SCAN relaxation (128 atoms, 2×2×2 k-mesh, 5 steps): 2.5 min on 16 vCPUs (Intel Xeon).", "r²SCAN single point with band energies, 4 runs (8 atoms): from 3 s (16 k-points, bands at 3 k-points) to 5 s (75 k-points, bands at 38 k-points) on 4 vCPUs (AMD EPYC), summing to 15 s.", "r²SCAN single point with band energies (128 atoms, 1 k-point, bands at 6 k-points): 44 s on 16 vCPUs (AMD EPYC).", "The learned potential PET-MAD, relaxations of the shaken end members, with the choice of their supercell (128 atoms): 58 s on 4 vCPUs (AMD EPYC).", "HSE06 single point with band energies, 4 runs (8 atoms, bands at 3 k-points): from 8 s (75 k-points) to 25 s (5×5×5 k-mesh) on 16 vCPUs, summing to 59 s.", "icet and the learned potential PET-MAD, search for a special quasirandom structure, and its relaxation to start DFT from (128 atoms): 59 s on 4 vCPUs (Intel Xeon).", "r²SCAN+SOC single point with band energies, 2 runs (8 atoms, 16 k-points, bands at 3 k-points): 5 s each on 4 vCPUs (AMD EPYC).", "HSE06 single point with unfolded bands (128 atoms, 1 k-point, bands at 3 k-points): 20 min on 32 vCPUs (AMD EPYC).", "Together these used 12 vCPU-hours.", "Its runs, timed or not, include those on its pure end members."]}}